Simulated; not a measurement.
{"film": "amorphous In–Ga–Zn oxide (In:Ga:Zn = 1:2:1)", "defect": "an oxygen vacancy", "series": "Oxygen vacancies in amorphous In–Ga–Zn oxide (In:Ga:Zn = 1:2:1), from site to site", "method": "Plane-wave PAW DFT in our DFT code, at the one k-point (¼, ¼, ¼) and at the film's own fixed lattice. r²SCAN found the structures, with the middle of a smooth cutoff at 330 eV in the searches and then at 540 eV. HSE06, DD-PBE0 and HISS are single points at those structures, at 510 eV. DD-PBE0 has 1/ε∞ = 0.287 of exact exchange, by the film's calculated ε∞, and HISS is a double range-separated hybrid. An even number of electrons was relaxed without spin, and then tested for a lower magnetic state in r²SCAN, but in the hybrids only at saddles with a narrow gap. \"HSE06, relaxed\" is no single point, but has each structure converged again in HSE06. At each charge DFT relaxed starting structures about the site, and for a full shell that stayed there a learned potential proposed more. The lowest form at the site was taken, which needn't be the lowest in the cell. Where hops were searched, it then settled, step by step, into any lower minimum that it reaches with its electrons kept, either over less than 0.2 eV or, if that minimum is no hop away, by a way no higher than its lowest hop. Values are for the settled form unless they say otherwise. A vacancy lies at that O site of the perfect film which is left over when all O are matched to those by the least movement, so it can move while trapped electrons stay on some of the same metals. An ionised one often settles at another site, and its main level then includes that move. Annealing, which wasn't done, would let an ionised one find lower sites and the glass close up further about it, and so raise its levels. A formation energy has the Fermi level at the conduction edge, counts O from ½O₂ and H from ½H₂ at rest, and has Kumagai and Oba's correction for a charge's images. A level (q/q′) is the Fermi level at which those charges tie. Levels are counted from the same method's conduction edge in the perfect cell, with its atoms at rest, so a negative one is in the gap and a positive one in the band. That edge is at Γ, from a 2×2×2 mesh. Electrons that spread over more than a quarter of the atoms are the band's, and give no value. Atoms' shares and charges, lengths and harmonic wavenumbers are r²SCAN's. A free energy adds the ideal gas and three modes for each atom that comes or goes, and no other change in the film's vibrations or edges. To see whether the glass itself had relaxed, each full shell's form was undone, with any missing O put back in the best of up to 25 holes. A form one hop away wasn't, and may include such a gain. It's the end of one of the lowest few hops, and others may end lower. In, Ga and Zn count as bonded to O within 2.65, 2.35 and 2.5 Å, and to H within 2.45, 2.2 and 2.25. A bond to O is broken or made if it passes that by 0.15 Å on both sides. Coordinates are in Å from the O, the vacant site, the H or the middle of two H.", "film's_making": "The film is modelled by 8 cubic, periodic and stoichiometric cells of 171 atoms, with no surface and no hydrogen of their own. A learned potential cooled each from a melt, at 10 K/ps from 1,900 to 700 K, at no pressure. r²SCAN relaxed the cells to zero pressure, though a cube keeps a shear stress of about 1 GPa, and aged them: it put a vacancy (neutral, and +2) or a proton at each O, or a hydride beside each metal atom, relaxed, undid that and relaxed again, and kept any form that was over 0.04 eV lower with no O–O or metal–metal bond. A wider search can still find lower ones. A sputtered or ALD film isn't made so, and its structure may differ.", "known_errors": "At 34 sites r²SCAN's search was repeated with twice the effort and another seed. Of their 60 forms, 49 kept their energy within 0.05 eV. Seven came out lower, by up to 0.4 eV (about 30% of r²SCAN's gap), and four higher, by up to 0.75. Forms in five compositions were relaxed again in cells eight times as large, in r²SCAN at the lower cutoff and with no new search. Some bare vacancies then gave their electrons to the band, and fell by 0.4 to 1.5 eV (30% of r²SCAN's gap or more), so the small cell can hold forms that a film wouldn't. They were all three neutral ones whose filled level lay within 0.3 eV of the conduction edge, three of 13 from there to 0.7, and seven of nine at +1 within 0.6, but none of 13 deeper forms. With electrons kept at the defect, 39 levels moved by 0.05 eV (root mean square; 4% of that gap), and 81 formation energies by 0.06, but 20 others, in which more than five atoms move over 0.5 Å, by 0.18 (15%). At the same structures, 16 r²SCAN levels differed in VASP by 0.04 eV, and 40 formation energies by 0.07 (root mean squares; 3 and 5% of the gap). From each method's conduction edge, 29 levels lay on average 0.57 eV higher in r²SCAN than in the RPA with G₀W₀'s edge, and 0.40 higher in HSE06 (19 and 14% of G₀W₀'s gap). DD-PBE0's and HISS's differed from the RPA's by 2 and 5% of it (root mean squares), though their gaps are 17% wider. Where the ionised vacancy barely stays at its site, how far it settles depends on the search. ", "lab_check": "We found no measured thermodynamic level or formation energy of this defect in an amorphous film, so those and their trends with composition are unchecked. In crystalline ZnO, each method makes the vacancy deep, with no stable +1 charge, as is observed. Its filled level's depth there was 32% (1.0 eV) less than its absorption peak's energy in HSE06, which misses our bar of 0.8 eV, and 9 to 11% less in DD-PBE0 and HISS. With no bar set, 53 neutral vacancies' filled levels in amorphous InGaZnO₄ were compared with the mean optical depths of states in two sorts of transistor, which were put down to vacancies only by comparison with DFT. On average HSE06's were 17 and 31% too shallow, DD-PBE0's 36 and 13% too deep, and HISS's within 15%. HSE06's gap of amorphous InGaZnO₄ is 21% under measured ones, and DD-PBE0's and HISS's are 8 to 9% over.", "cell": {"atoms": "In18 Ga36 Zn18 O99", "side_Å": 13.02, "film's_density_g/cm³": 5.66}, "site": "cell 6, site 138 (InGa2), an O that was chosen at random, apart from its cell's others", "that_O_in_the_perfect_film": {"its_metals_(and_how_many_O_each_has)": "Ga at 1.82 Å (4 O), Ga at 1.90 Å (4 O), In at 2.20 Å (5 O)", "Bader_charge_e": -1.3, "electron's_potential_energy_over_the_mean_at_O_eV": -0.01, "atoms_within_3.5_Å_xyz": "O 0.00 0.00 0.00; Ga -0.89 -1.57 -0.25; Ga 1.62 -0.06 1.00; In 0.88 0.74 -1.87; O 2.52 0.59 -0.48; O -2.64 -0.94 0.23; O -0.96 -0.59 2.65; O 0.85 -1.24 -2.49; Ga -2.00 0.89 2.10; O 1.57 1.02 2.46; O -2.01 1.08 -2.15; O -0.44 -3.01 0.78; O 0.42 2.72 -1.59; O -2.53 1.87 0.50; O 2.21 -1.74 1.52; Zn -1.32 2.74 -0.99; Ga -3.08 0.54 -0.74; O -1.47 -2.49 -1.75"}, "cell's_gap_eV": {"r²SCAN": 1.63, "HSE06": 2.75, "DD-PBE0": 3.81, "HISS": 3.72, "HSE06, relaxed": 2.82}, "calculated_static_permittivity_in_the_correction": 12.2, "charges": [{"charge": "+2", "starting_structures": "27, of which 4 went to another place or bonding", "film's_change": {"furthest_move": "Ga by 1.17 Å", "move_over_0.5_Å": "1 Ga, 2 O, 2 Zn and 2 In", "bonds_broken": "2 In–O, 1 Ga–O and 2 Zn–O", "bonds_made": "1 In–O, 2 Ga–O and 1 Zn–O"}, "atoms_within_3.5_Å_xyz": "Ga -0.84 -1.76 -0.41; O 0.35 -1.15 -1.64; In 1.21 0.71 -1.91; O -2.48 -0.93 0.08; O -1.03 -0.58 2.42; O 2.63 0.53 -0.43; O 0.42 2.58 -1.57; Ga 2.74 0.02 1.34; Ga -2.11 0.94 1.99; O -0.42 -3.01 0.87; O -2.56 1.85 0.37; O 2.26 -1.76 1.48; Ga -3.07 0.51 -0.88; Zn -1.37 2.71 -1.17; O -2.05 1.09 -2.29; O 1.95 1.03 2.58; Zn 0.31 0.44 3.41", "formation_energy_eV": {"r²SCAN": 3.4, "HSE06": 3.59, "DD-PBE0": 4.54, "HISS": 4.69, "HSE06, relaxed": 3.65}, "of_which_the_images'_correction_in_r²SCAN_eV": 0.39, "a_lower_form_one_hop_away": {"hop": "the vacancy moves", "barrier_in_r²SCAN_eV": 0.24, "formation_energy_eV": {"r²SCAN": 2.51, "HSE06": 2.61, "DD-PBE0": 3.51, "HISS": 3.49, "HSE06, relaxed": 2.67}}}, {"charge": "+1", "starting_structures": "5, of which 4 gave electrons to the conduction band", "trapped_electrons": {"of_the_highest_filled_level": "Ga with 3 O has 44% (and gains 0.57 e)"}, "film's_change": {"furthest_move": "Ga by 1.00 Å", "move_over_0.5_Å": "2 Ga, 1 Zn, 2 O and 3 In", "bonds_broken": "2 In–O, 2 Ga–O and 1 Zn–O", "bonds_made": "2 In–O, 2 Ga–O and 2 Zn–O"}, "trapped_electrons'_Kohn–Sham_level_eV": {"r²SCAN": -0.69, "HSE06": -1.24, "DD-PBE0": -2.2, "HISS": -1.85, "HSE06, relaxed": -1.3}, "formation_energy_eV": {"r²SCAN": 4.44, "HSE06": 4.5, "DD-PBE0": 5.0, "HISS": 5.23, "HSE06, relaxed": 4.53}, "of_which_the_images'_correction_in_r²SCAN_eV": 0.07}, {"charge": "0", "starting_structures": "38, of which 7 gave electrons to the conduction band", "trapped_electrons": {"of_the_highest_filled_level": "Ga with 3 O has 20% (and gains 0.70 e), Ga with 3 O has 15% (and gains 0.51 e)", "closest_of_those_metals": "Ga–Ga at 2.47 Å, against 3.18 in the perfect film"}, "film's_change": {"furthest_move": "Zn by 0.94 Å", "move_over_0.5_Å": "2 Zn, 3 In and 2 O", "bonds_broken": "2 In–O and 1 Zn–O", "bonds_made": "2 In–O, 1 Ga–O and 2 Zn–O"}, "atoms_within_3.5_Å_xyz": "Ga 1.36 -0.35 0.75; Ga -0.69 -1.48 -0.03; O 2.48 0.46 -0.53; O -2.52 -0.83 0.38; O 1.40 0.90 2.10; In 1.44 0.98 -2.26; O -1.04 -0.64 2.60; Ga -2.13 0.83 2.05; Zn -1.31 2.58 -1.06; O 0.45 2.70 -1.59; O -1.38 -2.37 -1.58; O -2.08 1.02 -2.17; O -2.58 1.86 0.44; O -0.44 -3.07 0.94; O 0.94 -0.98 -2.94; Ga -3.13 0.48 -0.76; O 2.32 -1.79 1.52", "trapped_electrons'_Kohn–Sham_level_eV": {"r²SCAN": -1.23, "HSE06": -1.99, "DD-PBE0": -2.97, "HISS": -2.67, "HSE06, relaxed": -1.99}, "formation_energy_eV": {"r²SCAN": 3.82, "HSE06": 3.6, "DD-PBE0": 3.65, "HISS": 3.94, "HSE06, relaxed": 3.6}}], "level_(+2/0)_from_the_conduction_edge_eV": {"r²SCAN": 0.21, "HSE06": 0.01, "DD-PBE0": -0.45, "HISS": -0.37, "HSE06, relaxed": -0.03}, "that_level_with_the_lower_forms_one_hop_away_eV": {"r²SCAN": 0.65, "HSE06": 0.5, "DD-PBE0": 0.07, "HISS": 0.22, "HSE06, relaxed": 0.46}, "stable_charge_at_the_conduction_edge,_before_any_hop": {"r²SCAN": "+2", "HSE06": "+2", "DD-PBE0": "0", "HISS": "0", "HSE06, relaxed": "0"}, "those_methods_agree_on_it": false, "levels_with_every_charge_at_the_chosen_site_eV": {"(+2/+1)": {"r²SCAN": 1.04, "HSE06": 0.91, "DD-PBE0": 0.45, "HISS": 0.54, "HSE06, relaxed": 0.88}, "(+1/0)": {"r²SCAN": -0.62, "HSE06": -0.9, "DD-PBE0": -1.35, "HISS": -1.29, "HSE06, relaxed": -0.94}}, "correlation_energy_U_there,_the_second_electron's_level_less_the_first's_eV": {"r²SCAN": -1.66, "HSE06": -1.81, "DD-PBE0": -1.8, "HISS": -1.83, "HSE06, relaxed": -1.82}, "notes": ["In DD-PBE0, HISS and relaxed HSE06, the other charge is the stable one after that hop."], "note_on_the_runs": "A run of rough relaxations has up to four, with the time of all and the steps of the longest.", "run_times": ["rough r²SCAN relaxations of a search, in our DFT code, 36 runs (170 to 171 atoms): 49 to 722 s each on 8 vCPUs (AMD EPYC, Intel Xeon).", "relaxations with a learned potential, and not DFT, 2 runs (170 atoms): 5 to 8 s each on one shared H100.", "r²SCAN relaxation and single point, in our DFT code, 6 runs (170 to 171 atoms): 280 to 377 s each on 8 vCPUs (AMD EPYC).", "single points in HSE06, DD-PBE0, HISS, with the search for lower states, in our DFT code, 4 runs (170 to 171 atoms): 40 to 85 s each on one H200.", "HSE06 relaxation and single point, in our DFT code, 4 runs (170 to 171 atoms): 22 to 45 s each on one H200.", "rough r²SCAN relaxations of a search, in our DFT code, 3 runs (170 atoms): 275 to 588 s each on 4 vCPUs (AMD EPYC).", "the molecule O₂ in each method, in our DFT code (2 atoms): 88 s on one H200.", "r²SCAN force constants by finite differences, in our DFT code (171 atoms): 299 s on 8 vCPUs (AMD EPYC).", "single points in r²SCAN, HSE06, DD-PBE0, HISS, with the search for lower states, in our DFT code (171 atoms): 139 s on one H200.", "single points in HSE06, with the search for lower states, in our DFT code (171 atoms): 38 s on one H200."]}